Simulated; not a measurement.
{"material": "amorphous Si₀.₆Hf₀.₄O₁.₄₅N₀.₃₆ on GaN", "family": "amorphous insulators on GaN and silicon carbide", "design": {"channel": "GaN", "host": "Si", "guest": "Hf", "share": 0.4, "nitrogen": 0.2}, "what": "one periodic stack of amorphous Si₀.₆Hf₀.₄O₁.₄₅N₀.₃₆ and GaN(0001), with two interfaces", "formula": "Ga120Hf16H18N136O65Si24", "method": "Quenched from the melt with the learned potential PET-MAD, and partly relaxed in r²SCAN with the channel's inner planes held. The barriers use this stack's line-up, HSE06 edges for the channel, and dielectric-dependent PBE0 edges for the vibrating glass. The channel is two mirrored halves, whose backs are capped with hydrogen and face each other across a gap.", "check_against_measurements": {"summary": "Barriers for holes were compared with 18 photoemission values from three groups, mostly of simple oxides on GaN. A change of insulator within one group's values was 0.63 eV off, against 1.03 eV for predicting no change, but among the metal oxides alone it was hardly better than predicting no change. Barriers for electrons failed the same check (1.6 eV off, no better than no change), and oxynitrides, the interface's own dipole and the other properties are unchecked.", "properties": {"barrier for holes": {"bar": "missed, with an error in a change of 0.63 eV, where 0.5 was allowed and predicting no change gives 1.03", "least_change_taken_as_resolved": "0.65 eV"}}, "failed": {"barrier for electrons": "an error in a change of 1.63 eV, against a bar of 0.50 and 1.60 for predicting no change"}}, "known_limit": "Against 12 measured cases on GaN and SiC, ten of this method's conduction edges were within about 0.8 eV, as often high as low. MgO's was about 3 eV too low, and that of an oxide of Al and Ti 1.5 eV too high. So a change in the barrier for electrons between insulators was no better than predicting none.", "caveats": ["By our own rule, a cell is partly crystallised if its cations' strongest Bragg peak is over half a perfect crystal's. Glassy ones have 0.15 to 0.4 of it, and some lie between.", "The hybrid's gaps of these glasses can miss those of real films by about 2 eV either way. Silica's is 9.9 eV against a measured 8.9 (Afanas'ev and Stesmans, 2000), and MgO's barriers on GaN are 2.3 eV for holes and 0.1 for electrons, against a measured 1.2 and 2.8 (Supardan and colleagues, 2019)."], "against_photoemission": "This very pair wasn't compared. In the check's SiO₂ on GaN, the barrier for holes is within 0.1 eV of the median of 2 series of measurements (whose values span 1.2 eV). Nitrogen moves the valence edge, and this design may miss by another amount.", "quench_ps": 13.8, "partly_crystallised": false, "strongest_bragg_peak_of_the_cations": 0.206, "barriers_ev": {"electrons": 3.146, "holes": 0.004}, "r2scan_gap_at_one_k_point_ev": 0.477, "largest_force_left_ev_angstrom": 0.341, "structure_from_learned_potential": {"lattice_angstrom": [[9.567, 5.524, 0.0], [-9.567, 5.524, 0.0], [0.0, 0.0, 47.602]], "sites_fractional": [["Ga", 0.9982, 0.4994, 0.5865], ["Ga", 0.1584, 0.8319, 0.5844], ["Ga", 0.9956, 0.0189, 0.5905], ["Ga", 0.1444, 0.3167, 0.5906], ["Ga", 0.332, 0.6677, 0.5901], ["Ga", 0.3186, 0.1545, 0.5932], ["Ga", 0.4837, 0.4811, 0.5918], ["Ga", 0.6598, 0.8289, 0.5891], ["Ga", 0.5025, 0.0028, 0.585], ["Ga", 0.6717, 0.3334, 0.5881], ["Ga", 0.8221, 0.6661, 0.589], ["Ga", 0.8461, 0.1647, 0.5883], ["N", 0.1656, 0.669, 0.5761], ["N", 0.329, 0.9974, 0.5765], ["N", 0.1689, 0.167, 0.575], ["N", 0.3199, 0.4922, 0.5788], ["N", 0.4956, 0.8312, 0.5744], ["N", 0.4957, 0.32, 0.5776], ["N", 0.649, 0.6557, 0.5768], ["N", 0.8233, 0.9891, 0.5741], ["N", 0.6749, 0.1674, 0.5755], ["N", 0.8323, 0.505, 0.5752], ["N", 0.9938, 0.8403, 0.5782], ["N", 0.997, 0.3365, 0.573], ["Ga", 0.1674, 0.6662, 0.5342], ["Ga", 0.3333, 0.0017, 0.5343], ["Ga", 0.1676, 0.167, 0.5347], ["Ga", 0.3313, 0.4983, 0.5362], ["Ga", 0.5001, 0.8324, 0.5341], ["Ga", 0.4989, 0.3314, 0.5358], ["Ga", 0.6631, 0.6649, 0.5354], ["Ga", 0.832, 0.9985, 0.534], ["Ga", 0.6694, 0.1678, 0.5344], ["Ga", 0.833, 0.5006, 0.5344], ["Ga", 0.9975, 0.8348, 0.535], ["Ga", 0.0002, 0.3332, 0.5334], ["N", 0.0, 0.5, 0.5214], ["N", 0.1667, 0.8333, 0.5214], ["N", 0.0, 0.0, 0.5214], ["N", 0.1667, 0.3333, 0.5214], ["N", 0.3333, 0.6667, 0.5214], ["N", 0.3333, 0.1667, 0.5214], ["N", 0.5, 0.5, 0.5214], ["N", 0.6667, 0.8333, 0.5214], ["N", 0.5, 0.0, 0.5214], ["N", 0.6667, 0.3333, 0.5214], ["N", 0.8333, 0.6667, 0.5214], ["N", 0.8333, 0.1667, 0.5214], ["Ga", 0.0, 0.5, 0.4803], ["Ga", 0.1667, 0.8333, 0.4803], ["Ga", 0.0, 0.0, 0.4803], ["Ga", 0.1667, 0.3333, 0.4803], ["Ga", 0.3333, 0.6667, 0.4803], ["Ga", 0.3333, 0.1667, 0.4803], ["Ga", 0.5, 0.5, 0.4803], ["Ga", 0.6667, 0.8333, 0.4803], ["Ga", 0.5, 0.0, 0.4803], ["Ga", 0.6667, 0.3333, 0.4803], ["Ga", 0.8333, 0.6667, 0.4803], ["Ga", 0.8333, 0.1667, 0.4803], ["N", 0.1667, 0.6667, 0.4669], ["N", 0.3333, 1.0, 0.4669], ["N", 0.1667, 0.1667, 0.4669], ["N", 0.3333, 0.5, 0.4669], ["N", 0.5, 0.8333, 0.4669], ["N", 0.5, 0.3333, 0.4669], ["N", 0.6667, 0.6667, 0.4669], ["N", 0.8333, 1.0, 0.4669], ["N", 0.6667, 0.1667, 0.4669], ["N", 0.8333, 0.5, 0.4669], ["N", 0.0, 0.8333, 0.4669], ["N", 1.0, 0.3333, 0.4669], ["Ga", 0.1667, 0.6667, 0.4257], ["Ga", 0.3333, 1.0, 0.4257], ["Ga", 0.1667, 0.1667, 0.4257], ["Ga", 0.3333, 0.5, 0.4257], ["Ga", 0.5, 0.8333, 0.4257], ["Ga", 0.5, 0.3333, 0.4257], ["Ga", 0.6667, 0.6667, 0.4257], ["Ga", 0.8333, 1.0, 0.4257], ["Ga", 0.6667, 0.1667, 0.4257], ["Ga", 0.8333, 0.5, 0.4257], ["Ga", 0.0, 0.8333, 0.4257], ["Ga", 1.0, 0.3333, 0.4257], ["N", 0.0, 0.5, 0.4123], ["N", 0.1667, 0.8333, 0.4123], ["N", 0.0, 0.0, 0.4123], ["N", 0.1667, 0.3333, 0.4123], ["N", 0.3333, 0.6667, 0.4123], ["N", 0.3333, 0.1667, 0.4123], ["N", 0.5, 0.5, 0.4123], ["N", 0.6667, 0.8333, 0.4123], ["N", 0.5, 0.0, 0.4123], ["N", 0.6667, 0.3333, 0.4123], ["N", 0.8333, 0.6667, 0.4123], ["N", 0.8333, 0.1667, 0.4123], ["Ga", 0.0, 0.5, 0.3712], ["Ga", 0.1667, 0.8333, 0.3712], ["Ga", 0.0, 0.0, 0.3712], ["Ga", 0.1667, 0.3333, 0.3712], ["Ga", 0.3333, 0.6667, 0.3712], ["Ga", 0.3333, 0.1667, 0.3712], ["Ga", 0.5, 0.5, 0.3712], ["Ga", 0.6667, 0.8333, 0.3712], ["Ga", 0.5, 0.0, 0.3712], ["Ga", 0.6667, 0.3333, 0.3712], ["Ga", 0.8333, 0.6667, 0.3712], ["Ga", 0.8333, 0.1667, 0.3712], ["N", 0.1667, 0.6667, 0.3577], ["N", 0.3333, 1.0, 0.3577], ["N", 0.1667, 0.1667, 0.3577], ["N", 0.3333, 0.5, 0.3577], ["N", 0.5, 0.8333, 0.3577], ["N", 0.5, 0.3333, 0.3577], ["N", 0.6667, 0.6667, 0.3577], ["N", 0.8333, 1.0, 0.3577], ["N", 0.6667, 0.1667, 0.3577], ["N", 0.8333, 0.5, 0.3577], ["N", 0.0, 0.8333, 0.3577], ["N", 1.0, 0.3333, 0.3577], ["H", 0.3333, 1.0, 0.3363], ["H", 0.1667, 0.1667, 0.3363], ["H", 0.3333, 0.5, 0.3363], ["H", 0.5, 0.8333, 0.3363], ["H", 0.6667, 0.6667, 0.3363], ["H", 0.6667, 0.1667, 0.3363], ["H", 0.8333, 0.5, 0.3363], ["H", 0.0, 0.8333, 0.3363], ["H", 1.0, 0.3333, 0.3363], ["Ga", 0.0019, 0.5107, 0.0014], ["Ga", 0.1681, 0.836, 0.9962], ["Ga", 0.997, 0.0054, 0.9984], ["Ga", 0.1717, 0.3386, 0.0056], ["Ga", 0.3359, 0.6711, 0.0013], ["Ga", 0.3348, 0.168, 0.0009], ["Ga", 0.4991, 0.5011, 0.0005], ["Ga", 0.6675, 0.8314, 0.002], ["Ga", 0.5026, 0.0017, 0.0005], ["Ga", 0.6713, 0.3387, 0.0004], ["Ga", 0.8324, 0.6645, 0.002], ["Ga", 0.8279, 0.1684, 0.9992], ["N", 0.1702, 0.6746, 0.0138], ["N", 0.3348, 0.0015, 0.0127], ["N", 0.1655, 0.1643, 0.0141], ["N", 0.3382, 0.5068, 0.0153], ["N", 0.505, 0.8376, 0.0142], ["N", 0.5011, 0.3348, 0.013], ["N", 0.6655, 0.6641, 0.0147], ["N", 0.8322, 0.004, 0.013], ["N", 0.6661, 0.1697, 0.0135], ["N", 0.8324, 0.5018, 0.016], ["N", 0.0002, 0.8374, 0.0107], ["N", 0.9981, 0.3363, 0.0118], ["Ga", 0.1674, 0.6685, 0.0545], ["Ga", 0.3333, 0.9995, 0.0541], ["Ga", 0.1664, 0.1647, 0.0551], ["Ga", 0.3355, 0.5023, 0.0558], ["Ga", 0.5007, 0.8341, 0.055], ["Ga", 0.5006, 0.3337, 0.0545], ["Ga", 0.6663, 0.6658, 0.0553], ["Ga", 0.8337, 0.0008, 0.0545], ["Ga", 0.6665, 0.167, 0.0546], ["Ga", 0.8329, 0.5, 0.0558], ["Ga", 0.0011, 0.8342, 0.0536], ["Ga", 0.9983, 0.3337, 0.0546], ["N", 0.0, 0.5, 0.068], ["N", 0.1667, 0.8333, 0.068], ["N", 0.0, 0.0, 0.068], ["N", 0.1667, 0.3333, 0.068], ["N", 0.3333, 0.6667, 0.068], ["N", 0.3333, 0.1667, 0.068], ["N", 0.5, 0.5, 0.068], ["N", 0.6667, 0.8333, 0.068], ["N", 0.5, 0.0, 0.068], ["N", 0.6667, 0.3333, 0.068], ["N", 0.8333, 0.6667, 0.068], ["N", 0.8333, 0.1667, 0.068], ["Ga", 0.0, 0.5, 0.1091], ["Ga", 0.1667, 0.8333, 0.1091], ["Ga", 0.0, 0.0, 0.1091], ["Ga", 0.1667, 0.3333, 0.1091], ["Ga", 0.3333, 0.6667, 0.1091], ["Ga", 0.3333, 0.1667, 0.1091], ["Ga", 0.5, 0.5, 0.1091], ["Ga", 0.6667, 0.8333, 0.1091], ["Ga", 0.5, 0.0, 0.1091], ["Ga", 0.6667, 0.3333, 0.1091], ["Ga", 0.8333, 0.6667, 0.1091], ["Ga", 0.8333, 0.1667, 0.1091], ["N", 0.1667, 0.6667, 0.1226], ["N", 0.3333, 1.0, 0.1226], ["N", 0.1667, 0.1667, 0.1226], ["N", 0.3333, 0.5, 0.1226], ["N", 0.5, 0.8333, 0.1226], ["N", 0.5, 0.3333, 0.1226], ["N", 0.6667, 0.6667, 0.1226], ["N", 0.8333, 1.0, 0.1226], ["N", 0.6667, 0.1667, 0.1226], ["N", 0.8333, 0.5, 0.1226], ["N", 0.0, 0.8333, 0.1226], ["N", 1.0, 0.3333, 0.1226], ["Ga", 0.1667, 0.6667, 0.1637], ["Ga", 0.3333, 1.0, 0.1637], ["Ga", 0.1667, 0.1667, 0.1637], ["Ga", 0.3333, 0.5, 0.1637], ["Ga", 0.5, 0.8333, 0.1637], ["Ga", 0.5, 0.3333, 0.1637], ["Ga", 0.6667, 0.6667, 0.1637], ["Ga", 0.8333, 1.0, 0.1637], ["Ga", 0.6667, 0.1667, 0.1637], ["Ga", 0.8333, 0.5, 0.1637], ["Ga", 0.0, 0.8333, 0.1637], ["Ga", 1.0, 0.3333, 0.1637], ["N", 0.0, 0.5, 0.1771], ["N", 0.1667, 0.8333, 0.1771], ["N", 0.0, 0.0, 0.1771], ["N", 0.1667, 0.3333, 0.1771], ["N", 0.3333, 0.6667, 0.1771], ["N", 0.3333, 0.1667, 0.1771], ["N", 0.5, 0.5, 0.1771], ["N", 0.6667, 0.8333, 0.1771], ["N", 0.5, 0.0, 0.1771], ["N", 0.6667, 0.3333, 0.1771], ["N", 0.8333, 0.6667, 0.1771], ["N", 0.8333, 0.1667, 0.1771], ["Ga", 0.0, 0.5, 0.2182], ["Ga", 0.1667, 0.8333, 0.2182], ["Ga", 0.0, 0.0, 0.2182], ["Ga", 0.1667, 0.3333, 0.2182], ["Ga", 0.3333, 0.6667, 0.2182], ["Ga", 0.3333, 0.1667, 0.2182], ["Ga", 0.5, 0.5, 0.2182], ["Ga", 0.6667, 0.8333, 0.2182], ["Ga", 0.5, 0.0, 0.2182], ["Ga", 0.6667, 0.3333, 0.2182], ["Ga", 0.8333, 0.6667, 0.2182], ["Ga", 0.8333, 0.1667, 0.2182], ["N", 0.1667, 0.6667, 0.2317], ["N", 0.3333, 1.0, 0.2317], ["N", 0.1667, 0.1667, 0.2317], ["N", 0.3333, 0.5, 0.2317], ["N", 0.5, 0.8333, 0.2317], ["N", 0.5, 0.3333, 0.2317], ["N", 0.6667, 0.6667, 0.2317], ["N", 0.8333, 1.0, 0.2317], ["N", 0.6667, 0.1667, 0.2317], ["N", 0.8333, 0.5, 0.2317], ["N", 0.0, 0.8333, 0.2317], ["N", 1.0, 0.3333, 0.2317], ["H", 0.3333, 1.0, 0.2531], ["H", 0.1667, 0.1667, 0.2531], ["H", 0.3333, 0.5, 0.2531], ["H", 0.5, 0.8333, 0.2531], ["H", 0.6667, 0.6667, 0.2531], ["H", 0.6667, 0.1667, 0.2531], ["H", 0.8333, 0.5, 0.2531], ["H", 0.0, 0.8333, 0.2531], ["H", 1.0, 0.3333, 0.2531], ["Hf", 0.8205, 0.9159, 0.9287], ["Si", 0.2171, 0.2534, 0.7583], ["N", 0.1745, 0.4509, 0.8244], ["N", 0.5895, 0.3135, 0.7495], ["Hf", 0.3309, 0.8203, 0.9378], ["Si", 0.2494, 0.356, 0.6987], ["O", 0.9745, 0.0199, 0.8087], ["N", 0.2597, 0.1136, 0.6336], ["O", 0.3773, 0.0003, 0.9113], ["Si", 0.3833, 0.2725, 0.6484], ["N", 0.0183, 0.3404, 0.8756], ["Si", 0.3412, 0.3501, 0.9495], ["O", 0.6186, 0.1995, 0.798], ["N", 0.1212, 0.1323, 0.8735], ["N", 0.2401, 0.2863, 0.92], ["O", 0.3447, 0.8685, 0.7199], ["O", 0.8865, 0.5968, 0.7401], ["O", 0.3494, 0.6988, 0.9639], ["Si", 0.5027, 0.1454, 0.8952], ["O", 0.81, 0.1581, 0.9588], ["Hf", 0.0331, 0.3974, 0.789], ["O", 0.1212, 0.8708, 0.7369], ["O", 0.7196, 0.3619, 0.9629], ["O", 0.9251, 0.1124, 0.9075], ["O", 0.6527, 0.8658, 0.6275], ["N", 0.9871, 0.1661, 0.6163], ["O", 0.654, 0.2059, 0.6988], ["O", 0.5088, 0.9066, 0.6693], ["O", 0.5755, 0.173, 0.8652], ["Si", 0.1262, 0.4876, 0.6939], ["O", 0.0404, 0.0378, 0.6688], ["O", 0.0311, 0.4055, 0.934], ["O", 0.0385, 0.8267, 0.6417], ["N", 0.8979, 0.3582, 0.8236], ["Hf", 0.0368, 0.5182, 0.901], ["O", 0.2101, 0.3456, 0.9677], ["N", 0.495, 0.4975, 0.958], ["O", 0.8614, 0.0586, 0.8537], ["O", 0.1986, 0.2468, 0.7242], ["Si", 0.6611, 0.086, 0.9401], ["O", 0.1714, 0.1001, 0.7712], ["O", 0.9154, 0.7153, 0.8013], ["Hf", 0.9704, 0.167, 0.6599], ["O", 0.2847, 0.5149, 0.7101], ["O", 0.6641, 0.9577, 0.9238], ["Si", 0.1463, 0.083, 0.8056], ["O", 0.5239, 0.0066, 0.9611], ["O", 0.0255, 0.9338, 0.9125], ["O", 0.4534, 0.5209, 0.8203], ["O", 0.3454, 0.3151, 0.6796], ["Si", 0.2516, 0.9452, 0.7158], ["Hf", 0.0457, 0.7773, 0.8355], ["Hf", 0.6958, 0.2987, 0.8326], ["O", 0.3319, 0.3994, 0.866], ["O", 0.6933, 0.794, 0.9644], ["Hf", 0.619, 0.1594, 0.6569], ["O", 0.3504, 0.1092, 0.7215], ["O", 0.4179, 0.3981, 0.6268], ["O", 0.0838, 0.5679, 0.7661], ["O", 0.1661, 0.9492, 0.8145], ["Si", 0.299, 0.4009, 0.831], ["N", 0.245, 0.2368, 0.8205], ["O", 0.37, 0.7237, 0.6273], ["Si", 0.8404, 0.5089, 0.9502], ["O", 0.5218, 0.011, 0.6242], ["N", 0.5132, 0.2512, 0.6616], ["Si", 0.9821, 0.1712, 0.8748], ["O", 0.8461, 0.276, 0.6608], ["O", 0.518, 0.4544, 0.7201], ["O", 0.8281, 0.7491, 0.6788], ["O", 0.7179, 0.811, 0.8222], ["O", 0.6596, 0.1031, 0.7477], ["N", 0.9291, 0.8543, 0.8551], ["Si", 0.8831, 0.6948, 0.653], ["Hf", 0.9498, 0.7732, 0.7594], ["O", 0.6395, 0.5699, 0.7722], ["Si", 0.0401, 0.4338, 0.845], ["Hf", 0.5089, 0.2757, 0.7072], ["Si", 0.5099, 0.8626, 0.6365], ["O", 0.2008, 0.6416, 0.6808], ["O", 0.8695, 0.521, 0.917], ["Hf", 0.2266, 0.0331, 0.9311], ["O", 0.7813, 0.62, 0.9614], ["N", 0.9822, 0.4299, 0.7137], ["Hf", 0.6523, 0.6087, 0.8129], ["O", 0.2115, 0.9419, 0.6823], ["O", 0.726, 0.3281, 0.6257], ["Si", 0.6683, 0.2355, 0.7655], ["O", 0.6297, 0.1813, 0.918], ["O", 0.1028, 0.2933, 0.7688], ["N", 0.2081, 0.8876, 0.9574], ["O", 0.2122, 0.6832, 0.9103], ["Si", 0.8641, 0.9348, 0.8338], ["O", 0.3767, 0.3682, 0.7662], ["O", 0.3979, 0.2163, 0.8948], ["Si", 0.1421, 0.9818, 0.6564], ["Si", 0.2804, 0.2661, 0.8858], ["Si", 0.8746, 0.4212, 0.6436], ["Hf", 0.0434, 0.2443, 0.9392], ["Si", 0.9522, 0.4963, 0.7437], ["O", 0.0494, 0.5838, 0.8572], ["Si", 0.0603, 0.9536, 0.8777], ["O", 0.6893, 0.4711, 0.8323], ["O", 0.8808, 0.548, 0.662], ["O", 0.7054, 0.711, 0.9181], ["Si", 0.5367, 0.4331, 0.7537], ["O", 0.9819, 0.0374, 0.9593], ["O", 0.7833, 0.6523, 0.6261], ["Hf", 0.8115, 0.2126, 0.72], ["O", 0.338, 0.2009, 0.9605], ["O", 0.8344, 0.0655, 0.6961], ["N", 0.1187, 0.3444, 0.6771], ["O", 0.162, 0.892, 0.8718], ["Hf", 0.3939, 0.7536, 0.6986], ["O", 0.9867, 0.578, 0.9672], ["O", 0.5746, 0.765, 0.7086], ["N", 0.8486, 0.3373, 0.7601], ["Hf", 0.7738, 0.8547, 0.7045], ["O", 0.8424, 0.8475, 0.7412], ["O", 0.0105, 0.4821, 0.6245], ["Si", 0.6491, 0.6406, 0.9484]]}, "structure_after_r2scan": {"lattice_angstrom": [[9.567, 5.524, 0.0], [-9.567, 5.524, 0.0], [0.0, 0.0, 47.602]], "sites_fractional": [["Ga", 0.0059, 0.4999, 0.5859], ["Ga", 0.1611, 0.8321, 0.5867], ["Ga", 0.0008, 0.0205, 0.591], ["Ga", 0.1488, 0.3171, 0.5913], ["Ga", 0.3351, 0.6693, 0.5901], ["Ga", 0.3257, 0.1559, 0.5925], ["Ga", 0.4891, 0.4826, 0.5924], ["Ga", 0.6635, 0.8278, 0.5886], ["Ga", 0.5072, 0.0016, 0.5861], ["Ga", 0.6811, 0.3349, 0.5888], ["Ga", 0.8283, 0.6671, 0.589], ["Ga", 0.8512, 0.1654, 0.5894], ["N", 0.17, 0.6717, 0.5756], ["N", 0.3334, 0.9959, 0.5769], ["N", 0.1742, 0.1679, 0.5749], ["N", 0.3249, 0.4932, 0.5791], ["N", 0.5003, 0.8318, 0.5741], ["N", 0.5032, 0.3221, 0.578], ["N", 0.6546, 0.655, 0.5769], ["N", 0.8278, 0.9908, 0.5744], ["N", 0.6779, 0.1674, 0.5757], ["N", 0.839, 0.5058, 0.5753], ["N", 0.998, 0.8415, 0.5778], ["N", 0.0005, 0.3342, 0.5729], ["Ga", 0.1681, 0.6676, 0.5343], ["Ga", 0.3335, 0.0008, 0.5349], ["Ga", 0.1678, 0.1672, 0.5348], ["Ga", 0.3315, 0.4981, 0.5366], ["Ga", 0.5003, 0.8327, 0.5342], ["Ga", 0.5001, 0.3316, 0.5361], ["Ga", 0.6638, 0.6646, 0.5356], ["Ga", 0.8325, 0.9988, 0.5344], ["Ga", 0.6697, 0.1676, 0.5348], ["Ga", 0.8337, 0.5007, 0.5345], ["Ga", 0.9988, 0.8354, 0.5354], ["Ga", 0.0003, 0.3326, 0.5335], ["N", 0.0, 0.5, 0.5214], ["N", 0.1667, 0.8333, 0.5214], ["N", 0.0, 0.0, 0.5214], ["N", 0.1667, 0.3333, 0.5214], ["N", 0.3333, 0.6667, 0.5214], ["N", 0.3333, 0.1667, 0.5214], ["N", 0.5, 0.5, 0.5214], ["N", 0.6667, 0.8333, 0.5214], ["N", 0.5, 0.0, 0.5214], ["N", 0.6667, 0.3333, 0.5214], ["N", 0.8333, 0.6667, 0.5214], ["N", 0.8333, 0.1667, 0.5214], ["Ga", 0.0, 0.5, 0.4803], ["Ga", 0.1667, 0.8333, 0.4803], ["Ga", 0.0, 0.0, 0.4803], ["Ga", 0.1667, 0.3333, 0.4803], ["Ga", 0.3333, 0.6667, 0.4803], ["Ga", 0.3333, 0.1667, 0.4803], ["Ga", 0.5, 0.5, 0.4803], ["Ga", 0.6667, 0.8333, 0.4803], ["Ga", 0.5, 0.0, 0.4803], ["Ga", 0.6667, 0.3333, 0.4803], ["Ga", 0.8333, 0.6667, 0.4803], ["Ga", 0.8333, 0.1667, 0.4803], ["N", 0.1667, 0.6667, 0.4669], ["N", 0.3333, 1.0, 0.4669], ["N", 0.1667, 0.1667, 0.4669], ["N", 0.3333, 0.5, 0.4669], ["N", 0.5, 0.8333, 0.4669], ["N", 0.5, 0.3333, 0.4669], ["N", 0.6667, 0.6667, 0.4669], ["N", 0.8333, 1.0, 0.4669], ["N", 0.6667, 0.1667, 0.4669], ["N", 0.8333, 0.5, 0.4669], ["N", 0.0, 0.8333, 0.4669], ["N", 1.0, 0.3333, 0.4669], ["Ga", 0.1667, 0.6667, 0.4257], ["Ga", 0.3333, 1.0, 0.4257], ["Ga", 0.1667, 0.1667, 0.4257], ["Ga", 0.3333, 0.5, 0.4257], ["Ga", 0.5, 0.8333, 0.4257], ["Ga", 0.5, 0.3333, 0.4257], ["Ga", 0.6667, 0.6667, 0.4257], ["Ga", 0.8333, 1.0, 0.4257], ["Ga", 0.6667, 0.1667, 0.4257], ["Ga", 0.8333, 0.5, 0.4257], ["Ga", 0.0, 0.8333, 0.4257], ["Ga", 1.0, 0.3333, 0.4257], ["N", 0.0, 0.5, 0.4123], ["N", 0.1667, 0.8333, 0.4123], ["N", 0.0, 0.0, 0.4123], ["N", 0.1667, 0.3333, 0.4123], ["N", 0.3333, 0.6667, 0.4123], ["N", 0.3333, 0.1667, 0.4123], ["N", 0.5, 0.5, 0.4123], ["N", 0.6667, 0.8333, 0.4123], ["N", 0.5, 0.0, 0.4123], ["N", 0.6667, 0.3333, 0.4123], ["N", 0.8333, 0.6667, 0.4123], ["N", 0.8333, 0.1667, 0.4123], ["Ga", 0.0, 0.5, 0.3712], ["Ga", 0.1667, 0.8333, 0.3712], ["Ga", 0.0, 0.0, 0.3712], ["Ga", 0.1667, 0.3333, 0.3712], ["Ga", 0.3333, 0.6667, 0.3712], ["Ga", 0.3333, 0.1667, 0.3712], ["Ga", 0.5, 0.5, 0.3712], ["Ga", 0.6667, 0.8333, 0.3712], ["Ga", 0.5, 0.0, 0.3712], ["Ga", 0.6667, 0.3333, 0.3712], ["Ga", 0.8333, 0.6667, 0.3712], ["Ga", 0.8333, 0.1667, 0.3712], ["N", 0.1667, 0.6667, 0.3577], ["N", 0.3333, 1.0, 0.3577], ["N", 0.1667, 0.1667, 0.3577], ["N", 0.3333, 0.5, 0.3577], ["N", 0.5, 0.8333, 0.3577], ["N", 0.5, 0.3333, 0.3577], ["N", 0.6667, 0.6667, 0.3577], ["N", 0.8333, 1.0, 0.3577], ["N", 0.6667, 0.1667, 0.3577], ["N", 0.8333, 0.5, 0.3577], ["N", 0.0, 0.8333, 0.3577], ["N", 1.0, 0.3333, 0.3577], ["H", 0.3333, 1.0, 0.3363], ["H", 0.1667, 0.1667, 0.3363], ["H", 0.3333, 0.5, 0.3363], ["H", 0.5, 0.8333, 0.3363], ["H", 0.6667, 0.6667, 0.3363], ["H", 0.6667, 0.1667, 0.3363], ["H", 0.8333, 0.5, 0.3363], ["H", 0.0, 0.8333, 0.3363], ["H", 1.0, 0.3333, 0.3363], ["Ga", 0.0004, 0.5099, 0.0005], ["Ga", 0.1718, 0.8335, 0.9933], ["Ga", 0.9964, 0.0065, 0.9978], ["Ga", 0.1699, 0.3373, 0.0049], ["Ga", 0.3375, 0.6705, 0.0006], ["Ga", 0.334, 0.166, 0.0008], ["Ga", 0.4979, 0.4984, 0.0009], ["Ga", 0.6657, 0.8302, 0.0035], ["Ga", 0.5009, 0.0045, 0.001], ["Ga", 0.6717, 0.3385, 0.0002], ["Ga", 0.8324, 0.6651, 0.0008], ["Ga", 0.8251, 0.1643, 0.9985], ["N", 0.1712, 0.6726, 0.013], ["N", 0.3314, 0.9995, 0.0129], ["N", 0.1652, 0.1642, 0.0142], ["N", 0.3369, 0.5052, 0.0153], ["N", 0.5037, 0.8391, 0.0144], ["N", 0.501, 0.3329, 0.0134], ["N", 0.6653, 0.6618, 0.015], ["N", 0.8314, 0.0027, 0.0136], ["N", 0.6677, 0.171, 0.0139], ["N", 0.8325, 0.5031, 0.0157], ["N", 0.002, 0.8375, 0.0094], ["N", 0.996, 0.3348, 0.0114], ["Ga", 0.1676, 0.6688, 0.0537], ["Ga", 0.3323, 0.999, 0.0538], ["Ga", 0.1664, 0.1648, 0.0549], ["Ga", 0.335, 0.5021, 0.0555], ["Ga", 0.5002, 0.8344, 0.0549], ["Ga", 0.5007, 0.3332, 0.0544], ["Ga", 0.6667, 0.6652, 0.0553], ["Ga", 0.8339, 0.0012, 0.0545], ["Ga", 0.6669, 0.1674, 0.0545], ["Ga", 0.8328, 0.5003, 0.0554], ["Ga", 0.0017, 0.8344, 0.0526], ["Ga", 0.9978, 0.3335, 0.054], ["N", 0.0, 0.5, 0.068], ["N", 0.1667, 0.8333, 0.068], ["N", 0.0, 0.0, 0.068], ["N", 0.1667, 0.3333, 0.068], ["N", 0.3333, 0.6667, 0.068], ["N", 0.3333, 0.1667, 0.068], ["N", 0.5, 0.5, 0.068], ["N", 0.6667, 0.8333, 0.068], ["N", 0.5, 0.0, 0.068], ["N", 0.6667, 0.3333, 0.068], ["N", 0.8333, 0.6667, 0.068], ["N", 0.8333, 0.1667, 0.068], ["Ga", 0.0, 0.5, 0.1091], ["Ga", 0.1667, 0.8333, 0.1091], ["Ga", 0.0, 0.0, 0.1091], ["Ga", 0.1667, 0.3333, 0.1091], ["Ga", 0.3333, 0.6667, 0.1091], ["Ga", 0.3333, 0.1667, 0.1091], ["Ga", 0.5, 0.5, 0.1091], ["Ga", 0.6667, 0.8333, 0.1091], ["Ga", 0.5, 0.0, 0.1091], ["Ga", 0.6667, 0.3333, 0.1091], ["Ga", 0.8333, 0.6667, 0.1091], ["Ga", 0.8333, 0.1667, 0.1091], ["N", 0.1667, 0.6667, 0.1226], ["N", 0.3333, 1.0, 0.1226], ["N", 0.1667, 0.1667, 0.1226], ["N", 0.3333, 0.5, 0.1226], ["N", 0.5, 0.8333, 0.1226], ["N", 0.5, 0.3333, 0.1226], ["N", 0.6667, 0.6667, 0.1226], ["N", 0.8333, 1.0, 0.1226], ["N", 0.6667, 0.1667, 0.1226], ["N", 0.8333, 0.5, 0.1226], ["N", 0.0, 0.8333, 0.1226], ["N", 1.0, 0.3333, 0.1226], ["Ga", 0.1667, 0.6667, 0.1637], ["Ga", 0.3333, 1.0, 0.1637], ["Ga", 0.1667, 0.1667, 0.1637], ["Ga", 0.3333, 0.5, 0.1637], ["Ga", 0.5, 0.8333, 0.1637], ["Ga", 0.5, 0.3333, 0.1637], ["Ga", 0.6667, 0.6667, 0.1637], ["Ga", 0.8333, 1.0, 0.1637], ["Ga", 0.6667, 0.1667, 0.1637], ["Ga", 0.8333, 0.5, 0.1637], ["Ga", 0.0, 0.8333, 0.1637], ["Ga", 1.0, 0.3333, 0.1637], ["N", 0.0, 0.5, 0.1771], ["N", 0.1667, 0.8333, 0.1771], ["N", 0.0, 0.0, 0.1771], ["N", 0.1667, 0.3333, 0.1771], ["N", 0.3333, 0.6667, 0.1771], ["N", 0.3333, 0.1667, 0.1771], ["N", 0.5, 0.5, 0.1771], ["N", 0.6667, 0.8333, 0.1771], ["N", 0.5, 0.0, 0.1771], ["N", 0.6667, 0.3333, 0.1771], ["N", 0.8333, 0.6667, 0.1771], ["N", 0.8333, 0.1667, 0.1771], ["Ga", 0.0, 0.5, 0.2182], ["Ga", 0.1667, 0.8333, 0.2182], ["Ga", 0.0, 0.0, 0.2182], ["Ga", 0.1667, 0.3333, 0.2182], ["Ga", 0.3333, 0.6667, 0.2182], ["Ga", 0.3333, 0.1667, 0.2182], ["Ga", 0.5, 0.5, 0.2182], ["Ga", 0.6667, 0.8333, 0.2182], ["Ga", 0.5, 0.0, 0.2182], ["Ga", 0.6667, 0.3333, 0.2182], ["Ga", 0.8333, 0.6667, 0.2182], ["Ga", 0.8333, 0.1667, 0.2182], ["N", 0.1667, 0.6667, 0.2317], ["N", 0.3333, 1.0, 0.2317], ["N", 0.1667, 0.1667, 0.2317], ["N", 0.3333, 0.5, 0.2317], ["N", 0.5, 0.8333, 0.2317], ["N", 0.5, 0.3333, 0.2317], ["N", 0.6667, 0.6667, 0.2317], ["N", 0.8333, 1.0, 0.2317], ["N", 0.6667, 0.1667, 0.2317], ["N", 0.8333, 0.5, 0.2317], ["N", 0.0, 0.8333, 0.2317], ["N", 1.0, 0.3333, 0.2317], ["H", 0.3333, 1.0, 0.2531], ["H", 0.1667, 0.1667, 0.2531], ["H", 0.3333, 0.5, 0.2531], ["H", 0.5, 0.8333, 0.2531], ["H", 0.6667, 0.6667, 0.2531], ["H", 0.6667, 0.1667, 0.2531], ["H", 0.8333, 0.5, 0.2531], ["H", 0.0, 0.8333, 0.2531], ["H", 1.0, 0.3333, 0.2531], ["Hf", 0.784, 0.9173, 0.9309], ["Si", 0.2168, 0.218, 0.7614], ["N", 0.1685, 0.4313, 0.8255], ["N", 0.6183, 0.3382, 0.7447], ["Hf", 0.3607, 0.8136, 0.9348], ["Si", 0.3009, 0.3582, 0.7056], ["O", 0.9913, 0.0087, 0.8124], ["N", 0.2767, 0.1178, 0.6324], ["O", 0.4064, 0.9966, 0.9081], ["Si", 0.4029, 0.2736, 0.6477], ["N", 0.0078, 0.332, 0.8761], ["Si", 0.3395, 0.3419, 0.9503], ["O", 0.6271, 0.2168, 0.7939], ["N", 0.0999, 0.119, 0.8782], ["N", 0.2438, 0.2806, 0.9205], ["O", 0.368, 0.8588, 0.7194], ["O", 0.9452, 0.6275, 0.7427], ["O", 0.3704, 0.6991, 0.9636], ["Si", 0.5158, 0.1497, 0.8932], ["O", 0.7919, 0.1378, 0.9585], ["Hf", 0.0426, 0.3802, 0.7893], ["O", 0.1565, 0.8918, 0.7319], ["O", 0.7233, 0.3651, 0.9629], ["O", 0.8912, 0.112, 0.9085], ["O", 0.6521, 0.8469, 0.6269], ["N", 0.9973, 0.167, 0.6173], ["O", 0.6911, 0.2282, 0.6959], ["O", 0.5254, 0.8955, 0.6702], ["O", 0.5889, 0.1845, 0.8632], ["Si", 0.1646, 0.4842, 0.6966], ["O", 0.061, 0.0296, 0.6688], ["O", 0.0288, 0.3982, 0.9356], ["O", 0.0656, 0.8284, 0.6388], ["N", 0.9002, 0.3583, 0.8226], ["Hf", 0.0404, 0.5115, 0.9026], ["O", 0.2059, 0.3378, 0.9674], ["N", 0.4897, 0.4911, 0.9595], ["O", 0.8547, 0.0372, 0.8549], ["O", 0.2146, 0.2247, 0.7269], ["Si", 0.6457, 0.0938, 0.9407], ["O", 0.1696, 0.0609, 0.7749], ["O", 0.9607, 0.7278, 0.7993], ["Hf", 0.0091, 0.1767, 0.6626], ["O", 0.3099, 0.5134, 0.7161], ["O", 0.6095, 0.9441, 0.9253], ["Si", 0.1634, 0.0712, 0.8111], ["O", 0.5159, 0.0348, 0.9628], ["O", 0.9312, 0.8972, 0.9124], ["O", 0.4457, 0.5173, 0.8223], ["O", 0.3667, 0.2977, 0.6803], ["Si", 0.2889, 0.9455, 0.7121], ["Hf", 0.0478, 0.7592, 0.8353], ["Hf", 0.7002, 0.3056, 0.8297], ["O", 0.322, 0.3845, 0.8673], ["O", 0.6852, 0.7901, 0.9664], ["Hf", 0.6535, 0.1714, 0.6552], ["O", 0.3991, 0.1072, 0.7173], ["O", 0.4318, 0.4047, 0.6279], ["O", 0.1188, 0.556, 0.7673], ["O", 0.1914, 0.9459, 0.8234], ["Si", 0.295, 0.3847, 0.8324], ["N", 0.2624, 0.2299, 0.8215], ["O", 0.3715, 0.7336, 0.6263], ["Si", 0.839, 0.5134, 0.9495], ["O", 0.5456, 0.0136, 0.625], ["N", 0.5411, 0.2566, 0.6574], ["Si", 0.9647, 0.16, 0.8764], ["O", 0.8892, 0.2878, 0.661], ["O", 0.4759, 0.4259, 0.7204], ["O", 0.8633, 0.7506, 0.6787], ["O", 0.729, 0.8025, 0.8218], ["O", 0.6807, 0.1205, 0.7448], ["N", 0.9408, 0.8384, 0.8562], ["Si", 0.9112, 0.6969, 0.652], ["Hf", 0.0051, 0.8117, 0.7592], ["O", 0.6179, 0.5626, 0.7707], ["Si", 0.0379, 0.4262, 0.8453], ["Hf", 0.5356, 0.2828, 0.7036], ["Si", 0.5183, 0.858, 0.6373], ["O", 0.246, 0.6319, 0.6801], ["O", 0.8742, 0.5227, 0.9166], ["Hf", 0.2574, 0.0256, 0.928], ["O", 0.7751, 0.6215, 0.9593], ["N", 0.0161, 0.4417, 0.714], ["Hf", 0.6362, 0.6008, 0.8115], ["O", 0.246, 0.941, 0.6787], ["O", 0.765, 0.3315, 0.6246], ["Si", 0.6893, 0.2541, 0.7623], ["O", 0.6389, 0.2009, 0.9175], ["O", 0.101, 0.2596, 0.7704], ["N", 0.2285, 0.8768, 0.9548], ["O", 0.2259, 0.6691, 0.9101], ["Si", 0.8726, 0.9205, 0.8356], ["O", 0.3786, 0.3281, 0.7693], ["O", 0.3934, 0.2013, 0.8941], ["Si", 0.1671, 0.9821, 0.6551], ["Si", 0.2694, 0.2497, 0.8865], ["Si", 0.9143, 0.4273, 0.6433], ["Hf", 0.0436, 0.2343, 0.9375], ["Si", 0.9906, 0.5101, 0.7446], ["O", 0.0552, 0.5808, 0.8576], ["Si", 0.0271, 0.938, 0.8846], ["O", 0.702, 0.483, 0.829], ["O", 0.9154, 0.554, 0.6605], ["O", 0.659, 0.7094, 0.9188], ["Si", 0.5278, 0.4187, 0.7535], ["O", 0.9725, 0.0452, 0.9602], ["O", 0.8036, 0.6532, 0.6264], ["Hf", 0.8421, 0.2281, 0.7192], ["O", 0.3407, 0.1963, 0.9611], ["O", 0.8655, 0.0754, 0.6959], ["N", 0.1626, 0.3415, 0.6817], ["O", 0.1531, 0.9152, 0.8944], ["Hf", 0.4279, 0.7455, 0.7006], ["O", 0.9836, 0.5851, 0.9673], ["O", 0.6181, 0.7677, 0.7069], ["N", 0.8697, 0.3498, 0.7587], ["Hf", 0.8171, 0.8672, 0.7033], ["O", 0.8788, 0.8607, 0.7407], ["O", 0.0455, 0.4887, 0.6229], ["Si", 0.6354, 0.6378, 0.9487]]}, "definitions": "The barrier for holes is the channel's valence edge less the insulator's, and that for electrons is the insulator's conduction edge less the channel's. By our own rule, the glass's valence edge passes over one filled level for every 20 anions, which in oxides usually puts it 0.2 to 0.7 eV under the highest, and with nitrogen can put it further. Its conduction edge passes over up to as many empty levels that are spread over fewer than ten atoms.", "run_times": ["r²SCAN and HSE06 on the channel's crystal (4 atoms): 11 s on 16 vCPUs (Intel Xeon).", "melt, quench and vibrations of the glass with PET-MAD, 6 runs (113 atoms): 1,573 to 2,464 s each on 4 vCPUs (AMD EPYC, Intel Xeon).", "r²SCAN relaxation of the glass in the DFT code, 6 runs (113 atoms): 252 to 396 s each on 16 vCPUs (AMD EPYC).", "levels of the glass in the DFT code, once with HSE06 and twice with dielectric-dependent PBE0, 6 runs (113 atoms): 564 to 727 s each on 16 vCPUs (AMD EPYC, Intel Xeon).", "melt and quench of the insulator on the channel with PET-MAD, 10 runs (289 atoms): 620 to 1,483 s each on 16 vCPUs (AMD EPYC, Intel Xeon).", "r²SCAN relaxation of the stack in the DFT code, 10 runs (379 atoms): 554 to 1,099 s each on 16 vCPUs (AMD EPYC, Intel Xeon)."]}